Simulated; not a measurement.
{"formula": "CeB4", "space_group": "P4/mbm", "property": "relaxed structure and ground state", "method": {"name": "HSEsol", "program": "dft", "in_general": "The crystal is relaxed with density functional theory in a plane-wave PAW code, using HSEsol, a hybrid of PBEsol with a quarter of exact exchange at short range, with spin. DFT starts from a learned potential's guess (PET-MAD or PET-OMat) where that lies near the starting structure, and from the starting structure too where the guess goes far. A few collinear magnetic orders are tried wherever a moment survives, and the relaxation keeps the starting symmetry unless such an order lowers it. All this is at 0 K, for perfectly ordered crystals, without zero-point energy, spin–orbit coupling, a Hubbard U or long-range dispersion forces. Here r²SCAN relaxes each crystal first and searches its magnetic orders. HSEsol then relaxes it again on a coarser k-mesh, and its energy is corrected to the usual mesh by the change that r²SCAN shows between the two. In HSE06, where we tested it, that leaves an error of about 2 meV per atom in an insulator, and up to 20 in a metal. Where both functionals give a crystal no moments and a gap of over 0.15 eV, and r²SCAN shows that the coarser mesh displaces its structure, that is corrected in the same way.", "caveats": ["Elemental Ce has several states of the f electrons in HSEsol, and we haven't checked that the lowest is found. So a formation energy is less sure than usual.", "HSEsol keeps HSE06's screening length, which HSE06's authors chose partly by its agreement with 13 solids' measured band gaps."]}, "notes": ["Ce's 4f electrons are in the valence. Functionals often place such levels poorly, and we haven't tested HSEsol on them.", "HSEsol began from r²SCAN's result, and ran on a coarser k-mesh. Its energy is corrected to the usual mesh by the change that r²SCAN shows between the two, which in a metal leaves it uncertain by 5 to 20 meV per atom.", "Elemental Ce has several states of the f electrons in HSEsol, and we haven't checked that the lowest is found. So a formation energy is less sure than usual."], "values": {"volume_Å3_per_atom": 10.59, "density_g_per_cm3": 5.75, "formation_energy_eV_per_atom": -0.644, "band_gap_eV": 0.0, "magnetic_order": "ferromagnetic", "net_spin_moment_μB_per_formula_unit": 0.95, "largest_atomic_spin_moment_μB": 0.87}, "structure": {"cell": {"a": 7.194, "c": 4.094}, "sites": [["Ce", "4g", 0.1844, 0.6844, 0], ["B", "4e", 0, 0, 0.2046], ["B", "4h", 0.4122, 0.9122, 0.5], ["B", "8j", 0.0388, 0.1739, 0.5]], "relaxed_in": "HSEsol", "starting_structure": "a measured one from the Crystallography Open Database", "before_relaxation": {"space_group": "P4/mbm", "cell": {"a": 7.203, "c": 4.101}, "sites": [["Ce", "4g", 0.1855, 0.6855, 0], ["B", "4e", 0, 0, 0.202], ["B", "4h", 0.412, 0.912, 0.5], ["B", "8j", 0.0388, 0.1745, 0.5]]}}, "measured": ["Measured at an unlisted temperature: a = 7.203 Å and c = 4.101 Å (Zeitschrift für Naturforschung B 62, 896, 2007; COD 7209492). The relaxed volume is 0.4% smaller. In the measured cell, the relaxed fractional coordinates put every atom within 0.02 Å of its measured place."], "notes_on_the_results": {"notes": ["Relaxed CeB₄: space group P4/mbm, 20 atoms in the primitive cell, 10.59 Å³ per atom, 5.75 g/cm³", "Neighbours: Ce has 18 B at 2.76 to 3.09 Å and 5 Ce (4 at 3.72 and 1 at 3.75 Å). B1 has 5 B (1 at 1.68 and 4 at 1.76 Å) and 4 Ce at 2.76 Å. B2 has 3 B (2 at 1.75 and 1 at 1.79 Å) and 6 Ce (4 at 2.92 and 2 at 3.09 Å). B3 has 5 B (1 at 1.75, 2 at 1.76 and 2 at 1.81 Å) and 4 Ce (2 at 2.79 and 2 at 2.86 Å).", "Formation energy: −0.644 eV per atom, from fcc Ce (space group Fm-3m, ferromagnetic in the lowest state that our search found in HSEsol) and α-rhombohedral B (space group R-3m).", "Magnetism: ferromagnetic, with a net moment of 0.95 μB per formula unit (μ₀M = 0.209 T). The moments within atomic spheres, whose radii are about 0.4 of each atom's shortest bond and so grow with it, are Ce 0.87 μB. This order is the lowest that a search in r²SCAN found from 12 collinear starts.", "r²SCAN had relaxed the crystal to 10.50 Å³ per atom.", "Band gap (HSEsol): none, so it is a metal."]}, "run_times": {"this_calculation": ["r²SCAN single point, 6 runs (20 atoms): from 14 s (160 k-points, light settings) to 71 s (160 k-points, spin-polarised, light settings) on 4 vCPUs (AMD EPYC), summing to 3.9 min.", "r²SCAN single point, 15 runs (spin-polarised): from 20 s (20 atoms, 192 k-points, light settings) to 95 s (40 atoms, 96 k-points, light settings) on 16 vCPUs, summing to 13 min.", "r²SCAN relaxation, 2 runs (20 atoms, 180 k-points, spin-polarised, 6 steps): 75 to 91 s each on 16 vCPUs (AMD EPYC).", "HSEsol relaxation (20 atoms, 54 k-points, spin-polarised, 5 steps): 23 min on 16 vCPUs (AMD EPYC).", "Together these used 11 vCPU-hours."]}}